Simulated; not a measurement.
{"formula": "Hf2ZrPd4Sb4", "space_group": "I-42m", "property": "Seebeck coefficient against doping and temperature", "of": {"carriers": "electrons"}, "method": {"name": "Boltzmann equation at a constant relaxation time, on HSE06's bands with spin–orbit coupling, as our own script fitted them to its levels and r²SCAN's", "program": "The DFT code and BoltzTraP2 26.3.1", "known_error": "In our tests on 16 doped crystals with gaps under 1 eV in r²SCAN, it missed 66 measured coefficients by 20 μV/K in the median, and nine in ten by under 70."}, "notes": ["BoltzTraP2 interpolated the bands from 259 k-points that symmetry leaves distinct, and misses further points near the edges by about 2 meV.", "In an intermetallic compound of a transition metal, HSE06 can make the gap far too wide.", "Each mass is that of one parabolic band with as many electrons and the same conductivity or Seebeck coefficient. Those are of the electrons alone, and count the undoped crystal's own among them.", "The values without an axis are for grains of all orientations side by side.", "While one sign of carrier conducts, the coefficient depends on how the relaxation time changes with energy, and not on its length. The second set of values has scattering in proportion to the density of states, which in doped crystals missed measurements by more, nearly always falling short, and sometimes had the wrong sign.", "Doping only moves the Fermi level in the static crystal's bands, which is crude at 10²¹ per cm³. Phonon drag and polarons are left out, and whether the crystal can be so doped or so heated isn't calculated."], "caution": "Some of these results are doubtful; see the notes after them.", "values": {"net_doping_per_cm3": [1e+18, 1e+19, 1e+20, 1e+21], "seebeck_coefficient_microvolt_per_K": {"300 K": [-483, -297, -164, -62], "600 K": [-644, -448, -265, -113], "900 K": [-453, -513, -324, -149]}, "seebeck_coefficient_with_scattering_by_density_of_states_microvolt_per_K": {"300 K": [-365, -178, -65, -22], "600 K": [-509, -315, -152, -60], "900 K": [-421, -400, -221, -92]}, "seebeck_coefficient_by_axis_microvolt_per_K": {"a": {"300 K": [-459, -274, -153, -68], "600 K": [-636, -441, -264, -121], "900 K": [-422, -516, -330, -158]}, "c": {"300 K": [-538, -346, -181, -53], "600 K": [-656, -458, -266, -101], "900 K": [-504, -508, -316, -135]}}, "conductivity_over_relaxation_time_1e18_per_ohm_m_s": {"300 K": [0.043, 0.42, 3.9, 39], "600 K": [0.04, 0.4, 3.9, 38], "900 K": [0.055, 0.38, 3.8, 36]}, "conductivity_over_relaxation_time_by_axis_1e18_per_ohm_m_s": {"a": {"300 K": [0.045, 0.43, 3.5, 35], "600 K": [0.036, 0.36, 3.5, 34], "900 K": [0.052, 0.35, 3.4, 33]}, "c": {"300 K": [0.038, 0.4, 4.8, 48], "600 K": [0.046, 0.47, 4.8, 44], "900 K": [0.063, 0.45, 4.5, 41]}}, "undoped_seebeck_coefficient_microvolt_per_K": {"600 K": 28, "900 K": 6}, "undoped_seebeck_coefficient_with_scattering_by_density_of_states_microvolt_per_K": {"600 K": -171, "900 K": -87}, "undoped_seebeck_coefficient_by_axis_microvolt_per_K": {"a": {"600 K": 106, "900 K": 65}, "c": {"600 K": -118, "900 K": -107}}, "undoped_conductivity_over_relaxation_time_1e18_per_ohm_m_s": {"600 K": 0.00087, "900 K": 0.041}, "undoped_conductivity_over_relaxation_time_by_axis_1e18_per_ohm_m_s": {"a": {"600 K": 0.00086, "900 K": 0.04}, "c": {"600 K": 0.00091, "900 K": 0.042}}, "undoped_carriers_of_each_sign_per_cm3": {"600 K": 1.1e+16, "900 K": 5.3e+17}, "fermi_level_above_the_conduction_band_bottom_eV": {"300 K": [-0.07, -0.01, 0.08, 0.25], "600 K": [-0.22, -0.1, 0.03, 0.23], "900 K": [-0.39, -0.22, -0.04, 0.2]}, "conductivity_mass_in_electron_masses": {"300 K": [0.66, 0.67, 0.72, 0.72], "600 K": [0.71, 0.71, 0.72, 0.75], "900 K": [0.74, 0.74, 0.75, 0.79]}, "seebeck_mass_in_electron_masses": {"300 K": [0.92, 0.99, 1.5, 2.1], "600 K": [1.6, 1.6, 1.8, 2.1], "900 K": [1.9, 1.9, 1.9, 2.0]}, "highest_power_factor_over_relaxation_time_1e10_W_per_m_K2_s": {"300 K": 16, "600 K": 48, "900 K": 80}, "doping_at_that_power_factor_per_cm3": {"300 K": 5e+20, "600 K": 9e+20, "900 K": 1e+21}, "seebeck_coefficient_at_that_power_factor_microvolt_per_K": {"300 K": -92, "600 K": -122, "900 K": -149}, "with_a_coefficient_of_at_least_100_microvolt_per_K": {"highest_power_factor_over_relaxation_time_1e10_W_per_m_K2_s": {"300 K": 16}, "doping_at_that_power_factor_per_cm3": {"300 K": 4e+20}, "seebeck_coefficient_at_that_power_factor_microvolt_per_K": {"300 K": -101}}, "gap_of_these_bands_eV": 0.93}, "structure": {"cell": {"a": 6.336, "c": 12.452}, "sites": [["Hf", "4d", 0, 0.5, 0.25], ["Zr", "2a", 0, 0, 0], ["Pd", "8i", 0.2407, 0.2407, 0.13], ["Sb", "4c", 0, 0.5, 0], ["Sb", "4e", 0, 0, 0.2606]], "relaxed_in": "r²SCAN", "starting_structure": "a calculated one from the Open Quantum Materials Database"}, "ground_state": {"method": "r²SCAN", "program": "dft", "energy_above_hull_meV_per_atom": 0, "magnetic_order": "none"}, "notes_on_the_results": {"notes": ["The bands are r²SCAN's, corrected by a fit to HSE06's own levels at 35 k-points. Near the edges the fit misses a point that is left out of it by about 5 meV, on average.", "The bands have a gap of 0.93 eV, against a gap of 0.81 eV in r²SCAN with spin–orbit coupling. HSE06 was made self-consistent on a thin k-mesh, which can widen a narrow gap by about 0.05 eV.", "Within 0.3 eV of their bottom, the conduction bands have minima at the zone-boundary point k = (0, 0, 1) (one valley), at the zone-boundary point k = (0, 0, 1) (one valley, 0.10 eV higher), at the zone-boundary point k = (0, 0, 1) (one valley, 0.12 eV higher), at the zone-boundary point k = (0, 0, 1) (one valley, 0.24 eV higher) and further off at other points. Here k is in the reciprocal axes of the conventional cell. Valleys with a barrier of under 15 meV between them count as one.", "The undoped crystal's own electrons and holes change the coefficient by 10 μV/K or more up to 10¹⁸ per cm³ at 900 K, and the second set's often at heavier doping and lower temperature too. Those values hang on the gap, and on giving electrons and holes the same relaxation time.", "The undoped values hang on the gap, and the coefficient above all on the assumption that electrons and holes have the same relaxation time. At 600 and 900 K the two sets disagree even in its sign, so the bands alone don't settle it. At 600 K they hold only for a perfect crystal, since a real one's defects can outnumber so few carriers. At 300 K the gap is too wide for the sums to give them.", "The highest power factor is sought among the dopings of 10¹⁷ to 10²¹ per cm³ that give the coefficient the carriers' own sign, and leave the Fermi level within 0.5 eV of the gap. At 900 K it is still rising at one of those limits. At 300 K its coefficient is under 100 μV/K in size, so the carriers' own conduction of heat would leave a poor thermoelectric.", "The remaining notes are on the crystal's structure and ground state.", "Without spin–orbit coupling, a narrow gap in r²SCAN of a compound of Sb, Te, Hg or Tl can be too wide as well as too narrow."]}, "run_times": {"this_property": ["r²SCAN+SOC single point with band energies, 7 runs (11 atoms, 75 k-points): from 17 s (bands at 5 k-points) to 52 s (bands at 59 k-points) on 16 vCPUs (AMD EPYC), summing to 4.3 min.", "Gaussian-process model of a hybrid's correction to the bands, 3 runs: 2 s each on 4 vCPUs (Intel Xeon), summing to 6 s.", "HSE06+SOC single point with band energies, 3 runs (11 atoms, 16 k-points, light settings): from 83 s to 96 s (both of those: bands at 9 k-points) on 32 vCPUs (AMD EPYC), summing to 4.6 min.", "BoltzTraP2, band interpolation and Boltzmann transport (11 atoms, 18 bands, 259 irreducible k-points): 5 s on 4 vCPUs (Intel Xeon).", "BoltzTraP2, band interpolation and search for valleys (11 atoms, 18 bands, 259 irreducible k-points): 3 s on 4 vCPUs (Intel Xeon).", "Together these used 3.6 vCPU-hours."]}}